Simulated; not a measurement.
{"formula": "Ti4MnCo", "space_group": "P4/mmm", "property": "magnetocrystalline anisotropy and orbital moments", "method": {"name": "r²SCAN with spin–orbit coupling, in the projected form, by second variation, summed by tetrahedra", "program": "dft", "known_error": "On 20 ferromagnetic metals in our tests, given their measured structures and orders, it had the measured easy direction for 16 and the anisotropy constant within a factor of two for 10, but another order can reverse its sign. r²SCAN has no unique form for spins that can tilt. On 60 random magnets with small cells, in the DFT code but with smearing, older PAW data and coarser k-meshes, the spin–orbit part in its multicollinear form, which we trust less, differed from the projected form's by a median of 21%, and had the other sign for 6. In the projected form, second variation came within 10% of self-consistent runs for 56 of the 58 of those that had both."}, "notes": ["The anisotropy field is 2K/M, the magnetic hardness is √(K/μ₀M²), and the bound on the energy product is for a coercivity as large as that field.", "The anisotropy is for 0 K, and includes the dipolar energy. We haven't tested the orbital moments against measurements.", "An element's sites are numbered as they come in the structure.", "The remaining notes are on the crystal's structure and ground state.", "r²SCAN puts the magnetic metals Cr, Fe and Co too low in energy beside many of their compounds, so one that has been made can seem unstable, most of all where that element is among its competing phases.", "r²SCAN can give a metal moments that are too large, or that the real one lacks, and can choose the wrong order."], "caution": "The crystal's structure or ground state is in some doubt; see the notes after the results.", "values": {"anisotropy_constant_MJ_per_m3": 0.044, "anisotropy_energy_meV_per_magnetic_atom": 0.013, "easy_axis": "c", "direction_is_clear_of_the_k_point_error": true, "anisotropy_field_T": 0.22, "magnetic_hardness_parameter": 0.47, "bound_on_the_energy_product_kJ_per_m3": 50, "spin_magnetisation_T": 0.5, "orbital_moments_μB": {"spins along c": {"Ti2": -0.006, "Mn": 0.005, "Co": 0.038}, "spins along a": {"Ti2": -0.005, "Mn": 0.005, "Co": 0.038}}}, "structure": {"cell": {"a": 2.952, "c": 10.587}, "sites": [["Ti", "2g", 0, 0, 0.357], ["Ti", "2h", 0.5, 0.5, 0.1744], ["Mn", "1a", 0, 0, 0], ["Co", "1d", 0.5, 0.5, 0.5]], "relaxed_in": "r²SCAN", "starting_structure": "a calculated one from the Alexandria database"}, "ground_state": {"method": "r²SCAN", "program": "dft", "energy_above_hull_meV_per_atom": 62, "magnetic_order": "ferromagnetic", "kind_of_order_is_decided_in_this_method": false}, "notes_on_the_results": {"notes": ["Spin–orbit coupling is added to the collinear state by second variation. In r²SCAN the spin moments within atomic spheres are Ti1 0.13, Ti2 −0.40, Mn 3.57, Co 1.24 μB. The magnetic atoms are taken to be those of Mn and Co.", "The easy axis is c. Spins at right angles to it, along a, cost 0.0128 meV per magnetic atom more, so K = 0.044 MJ/m³, to within about 0.003 from the k-points and how they are summed.", "In meV per magnetic atom, the energy along a less that along c is made of +0.067 from spin–orbit coupling in second variation with smearing, +0.000 from removing the smearing and −0.054 from the dipolar fields between the atoms (without a sample's shape). Half the change in each element's spin–orbit energy is Ti +0.023, Mn +0.033, Co +0.011. That splits what two elements cause together equally between them, and would add up to the first part if second order were exact.", "Orbital moments are means over a site's atoms, projected on orthogonalised (Löwdin) atomic orbitals, in second variation, and positive where parallel to the atom's spin.", "The dipolar part is summed over the spin density of the run without spin–orbit coupling. It leaves out each atom's field on itself, taking an atom to be all the points that lie nearest to it.", "In its projected form, r²SCAN sees the spin density only along the direction that is being tested, so a tilt of the spins away from that direction has no exchange field.", "The finest k-mesh has 3,200 points. The directions' energies are summed on it by tetrahedra, which have no smearing but converge more slowly with the k-mesh. The density, the spin and orbital moments and the elements' shares have a Gaussian smearing of 0.1 eV. The PAW data and the cutoff, of 561 eV, are the defaults of the DFT code.", "The remaining notes are on the crystal's structure and ground state.", "The magnetic order is undecided, since the lowest states are too close to rank with confidence."]}, "run_times": {"this_property": ["r²SCAN single point (6 atoms, 400 k-points, spin-polarised): 16 s on 4 vCPUs (Intel Xeon).", "NumPy and SciPy, dipolar sum over the spin density: 2 s on 4 vCPUs (Intel Xeon).", "r²SCAN single point with force-theorem magnetic anisotropy, continued from the converged state (6 atoms, 400 k-points, 3,200-point k-mesh for the non-self-consistent bands, spin-polarised): 99 s on 4 vCPUs (Intel Xeon).", "Together these used 7.8 vCPU-minutes."]}}